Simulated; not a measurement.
{"formula": "Ti2V(PO4)3", "space_group": "R-3c", "property": "electric field gradients and quadrupole couplings", "method": {"name": "r²SCAN+U (U = 1.4 eV on Ti and 1 eV on V)", "program": "dft", "known_error": "In our tests on 74 crystals, none a known magnet or with a U, 83 quadrupole couplings lay typically 10% from the measured ones, but small ones can be far off, and in four salts with nearly degenerate d orbitals Fe's Mössbauer splittings were mostly 1.6 to 3 times too large."}, "notes": ["The gradients are for atoms at rest. Vzz is the tensor's principal value of largest size. A coupling is the size of eQVzz/h, for the isotope's tabulated quadrupole moment Q (Stone, IAEA, INDC(NDS)-0833, 2021). A site's number counts its element's sites in the structure's order.", "The gradients are those of the magnetic state, whose order, uneven filling of the orbitals or slight distortion can give a site a gradient or an asymmetry that the structure's symmetry forbids. Where it makes a site's atoms differ, the largest is given. An NQR line leaves out the hyperfine field of that order, which would split it.", "The remaining notes are on the crystal's structure and ground state.", "In our tests on oxides, the gap in r²SCAN with a U missed measured ones by 0.5 eV on average, and was about as often too wide as too narrow.", "r²SCAN+U can choose the wrong magnetic order, or give one to a crystal that really has none."], "caution": "The crystal's structure or ground state is in some doubt; see the notes after the results.", "structure": {"cell": {"a": 8.616, "c": 20.692}, "sites": [["Ti", "12c", 0, 0, 0.1436], ["V", "6b", 0, 0, 0], ["P", "18e", 0.2939, 0, 0.25], ["O", "36f", 0.0062, 0.1964, 0.3105], ["O", "36f", 0.0185, 0.1847, 0.9235]], "relaxed_in": "r²SCAN+U (U = 1.4 eV on Ti and 1 eV on V)", "starting_structure": "a calculated one from the Materials Project"}, "values": {"sites": {"Ti": {"Vzz_1e21_V_per_m2": -4.49, "asymmetry": 0.0, "isotope": "49Ti", "quadrupole_coupling_size_MHz": 26.8, "highest_NQR_line_MHz": 5.75}, "V": {"Vzz_1e21_V_per_m2": -0.91, "asymmetry": 0.0, "Vzz_axis": "along c", "isotope": "51V", "quadrupole_coupling_size_MHz": 1.14, "highest_NQR_line_MHz": 0.244}, "P": {"Vzz_1e21_V_per_m2": 1.04, "asymmetry": 0.53}, "O1": {"Vzz_1e21_V_per_m2": 9.6, "asymmetry": 0.04, "isotope": "17O", "quadrupole_coupling_size_MHz": 5.94, "highest_NQR_line_MHz": 1.78}, "O2": {"Vzz_1e21_V_per_m2": 9.55, "asymmetry": 0.55, "isotope": "17O", "quadrupole_coupling_size_MHz": 5.91, "highest_NQR_line_MHz": 1.68}}}, "ground_state": {"method": "r²SCAN+U", "program": "dft", "energy_above_hull_meV_per_atom": 15, "magnetic_order": "ferrimagnetic", "kind_of_order_is_decided_in_this_method": false}, "notes_on_the_results": {"notes": ["By Löwdin's projections, V's d orbitals hold 3.46 electrons, and dxy + dx²−y² − (dxz + dyz)/2 − dz² is +0.14, with z along the axis of Vzz. These counts move charge from anions to cations, so they compare only between sites with like neighbours, and to about 0.03 electron. A positive imbalance makes Vzz more positive, but uneven p orbitals, which aren't counted, often outweigh it.", "The remaining notes are on the crystal's structure and ground state.", "The magnetic order is undecided, since the lowest states are too close to rank with confidence.", "The electrons with a U may settle in several states, and this is the lowest that a search found in this cell."]}, "run_times": {"this_property": ["r²SCAN+U single point with electric field gradients (36 atoms, 108 k-points, spin-polarised): 30 s on 16 vCPUs (AMD EPYC).", "r²SCAN+U single point (36 atoms, 108 k-points, spin-polarised): 34 s on 16 vCPUs (AMD EPYC).", "Together these used 17 vCPU-minutes."]}}